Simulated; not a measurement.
{"formula": "BaSi4O9", "space_group": "P-6c2", "property": "point defect", "of": {"defect": "interstitial Si"}, "method": {"name": "r²SCAN supercell at one k-point, searched from several starting structures in PBEsol, relaxed in VASP, given its energies by single points in our DFT code, corrected for its size, and set against HSE06's band edges, with VASP's changes of energy in a larger supercell of 224 atoms", "program": "VASP 6.6.1 for the supercells' structures, with our DFT code for their energies, our DFT code for the band edges and the permittivity, and pydefect 0.10.1 for the correction", "known_error": "This sort of defect wasn't checked systematically, but donors' levels deeper than 0.1 eV were 0.4 eV from measured ones on average, and anion vacancies' 0.6 eV; formation energies were 0.5 eV off for Schottky and Frenkel pairs, nearly all in halides, and a like calculation of neutral oxygen vacancies was 0.8 eV off; those tests had no larger supercell. All those tests but the oxygen vacancies' had VASP's energies for the supercells, and not our DFT code's. The cells weren't relaxed again in our DFT code, which would usually change the energies only slightly. A capture's relaxation and emission peak are more sensitive to that."}, "notes": ["Charges from +4 to −4 were calculated, in a supercell of 84 atoms whose images lie 11.3 Å apart. There, at one mean-value k-point, away from Γ, VASP relaxed 39 defect structures with PBEsol, and then, with r²SCAN, the best at each charge that the defect held. A relaxation stops, often at its first step in the second functional, once it is predicted to gain under 4 meV more in the first or 8 meV in the second, and that gain is counted. One that runs out of steps may have up to 50 meV left. The size correction (after Kumagai and Oba) uses a static permittivity of 7.6 to 8.3 by axis.", "The remaining notes are on the crystal's structure and ground state.", "The gap in r²SCAN is typically 20 to 30% too narrow, by our tests."], "caution": "Some of these results are doubtful; see the notes after them.", "structure": {"cell": {"a": 6.511, "c": 9.376}, "sites": [["Ba", "2a", 0, 0, 0], ["Si", "2c", "1/3", "2/3", 0], ["Si", "6k", 0.4544, 0.0328, 0.25], ["O", "6k", 0.4024, 0.2567, 0.25], ["O", "12l", 0.1102, 0.4395, 0.107]], "relaxed_in": "r²SCAN", "starting_structure": "a calculated one from the Materials Project"}, "values": {"host_band_gap_eV": 6.19, "stable_charges": [4, 2, 1, 0, -1, -2], "transition_levels": [{"charges": "+4/+2", "above_valence_band_eV": 1.84, "below_conduction_band_eV": 4.34}, {"charges": "+2/+1", "above_valence_band_eV": 3.05, "below_conduction_band_eV": 3.14}, {"charges": "+1/0", "above_valence_band_eV": 4.61, "below_conduction_band_eV": 1.58}, {"charges": "0/-1", "above_valence_band_eV": 5.02, "below_conduction_band_eV": 1.17}, {"charges": "-1/-2", "above_valence_band_eV": 5.02, "below_conduction_band_eV": 1.17}], "formation_energy_with_fermi_level_at_valence_band_top_eV": {"+4": -5.89, "+3": -3.73, "+2": -2.21, "+1": 0.84, "0": 5.45, "-1": 10.46, "-2": 15.49, "-3": 21.91}, "formation_energy_with_fermi_level_in_mid_gap_eV": 3.93, "growth_for_these_energies": {"favours_the_defect": "most", "chemical_potentials_from_elements_at_0_K_eV": {"Si": 0.0}, "in_equilibrium_with": ["the phases into which the crystal would decompose, in its place", "elemental Si"]}, "opposite_growth": {"chemical_potentials_from_elements_at_0_K_eV": {"Si": -6.86}, "in_equilibrium_with": ["the phases into which the crystal would decompose, in its place", "O₂ gas at 1000 K and 1 bar", "solid BaSi₂O₅ from the Materials Project"], "adds_to_formation_energy_eV": 6.86}, "unpaired_electrons": {"+4": 0, "+2": 0, "+1": 1, "0": 0, "-1": 1, "-2": 0}, "capture_of_a_carrier": {"charge_before": 2, "captures": "electron", "zero_phonon_line_eV": 3.14, "relaxation_energy_eV": null, "mean_phonon_energy_meV": null, "huang_rhys_factor": null, "classical_barrier_to_nonradiative_capture_eV": null, "emission_peak_if_radiative_eV": null, "emission_width_at_300_K_eV": null}}, "ground_state": {"method": "r²SCAN", "program": "our DFT code", "energy_above_hull_meV_per_atom": 9, "magnetic_order": "none"}, "notes_on_the_results": {"notes": ["Aligned by the mean electrostatic potential, HSE06's valence-band top lies 0.87 eV below r²SCAN's, and its conduction-band bottom 0.32 eV above r²SCAN's, whose gap is 5.00 eV with the supercell's settings. Unless it is said below, a deep level stays put while those edges move, so its depth changes by that edge's shift.", "The formation energies and levels are from single points in our DFT code with r²SCAN, at the same k-point, on the structures that VASP relaxed: the perfect cell's and the defect's at charges of +4, +3, +2, +1, 0, −1, −2, −3 and −4. The elements' energies are our DFT code's too, as the chemical potentials are. The structures, the spins, the orbitals that decide which states count, the changes in the larger supercell and the relaxation that follows a capture are VASP's. So are r²SCAN's own gap and band edges above.", "With r²SCAN, VASP also relaxed the states that are stable or nearly so in a larger supercell, of 224 atoms whose images lie 14.7 Å apart, and corrected them likewise. That changed their energies by −0.25 eV at +4, −0.08 eV at +3, +0.01 eV at +2, −0.12 eV at +1, −0.06 eV at 0, −0.08 eV at −1, −0.23 eV at −2 and −0.21 eV at −3. The results include those changes, while the structures, the relaxation that follows a capture and any other state's energy are the first cell's. Counting from the valence-band top, the first cell alone gave (+4/+2) at 1.71 eV; (+2/+1) at 3.18 eV; (+1/0) at 4.55 eV; (0/−1) at 5.03 eV; (−1/−2) at 5.18 eV. A still larger cell might move (+4/+2), (+2/+1) and (−1/−2) by up to as much again, either way.", "The level (+4/+2) takes more than one electron at once (negative U), and there the charge +3 lies 0.32 eV higher.", "At a charge of +2, it has 3 O at 1.62 to 1.82 Å, and one Si atom has moved 1.3 Å away from it. At a charge of +1, with one unpaired electron and 59% of the atoms' spin on one Si, it has 2 O at 1.84 Å. At a charge of +4, it has 4 O at 1.57 to 1.70 Å, and 2 Si atoms have moved 0.8 Å away from it. At a charge of 0, it has 2 O at 1.90 to 1.97 Å. At a charge of −1, with one unpaired electron and 58% of the atoms' spin on one Si, it has 1 O at 1.99 Å.", "These energies put the crystal 9 meV per atom above its competing phases of other formulas, which is within the functional's error, so it is taken as level with them, which narrows the chemical potentials' range or fixes them.", "At a charge of +2 the defect can capture an electron from the conduction-band bottom, which frees 3.14 eV. The energy that the atoms then give to phonons is uncertain, since before they move the captured carrier may lie partly in a band, so it isn't given, and nor is what follows from it. Any error in HSE06's gap passes into these energies.", "With the Fermi level at the valence-band top, the formation energy is 29.42 eV at a charge of −4. By these runs that charge is never stable, and in a larger cell the defect may not keep it.", "O₂ is taken as no richer than at 1000 K and 1 bar, and all else is at 0 K. With the Fermi level less than 1.47 eV above the valence-band top its energy is below zero, so it would form until it had pushed the Fermi level back.", "The size correction reaches 4.3 eV in the first supercell, so the energy at a charge of +4, +3 and −3 is less sure. The charge −1 is stable by only 0.01 eV, which is within this method's error, so it may not be stable at all. Its structure at a charge of −2 isn't described here, and may differ by bonds that are broken or made. Each charge's spin was chosen in PBEsol, at a k-point that splits degenerate levels, so a higher one may be the true one. Only its likeliest places were calculated, so a lower one may have been missed. Only the nearest neighbours are listed, so longer bonds may be left out. HSE06 often makes so wide a gap too narrow, by a few tenths of an eV or, in the widest, by over 2 eV, so levels may lie further from one edge or both than is given, and one just inside the true gap may be missed. The edges' error also passes into the formation energies of charged states, and of those with a shallow or localised carrier."]}, "run_times": {"this_property": ["Our DFT code, r²SCAN single point, 11 runs: from 16 s (28 atoms, 48 k-points) to 53 s (85 atoms, 1 k-point, charged cell) on 4 vCPUs (Intel Xeon), summing to 7.0 min.", "Our DFT code, HSE06 single point with band energies (28 atoms, 18 k-points, bands at 2 k-points): 70 s on 16 vCPUs (AMD EPYC).", "Our DFT code, r²SCAN single point with band energies (28 atoms, 75 k-points, bands at 4 k-points): 17 s on 4 vCPUs (AMD EPYC).", "Our DFT code, r²SCAN DFPT Γ-point phonons, permittivity and Born charges with their ground state (28 atoms, 48 k-points, further k-points of its own for the field's response): 5 s on one H100 GPU.", "pydefect, finite-size charge corrections, 50 runs: 2 to 4 s each on 4 vCPUs, summing to 1.8 min.", "Its runs, timed or not, include those on the perfect crystal, and any on an element, but not those behind its hull of competing phases."]}}